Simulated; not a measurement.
{"fragment": "O2", "formula": "O2", "covered_by": "(Cp)*, 2 in the cell, or 1.3 a nm²", "abbreviations": {"Cp": "cyclopentadienyl, C5H5"}, "face": "Ru(0001)", "about": "Part of a network of reactions for the thermal atomic layer deposition of Ru on itself. The slab was cut from the crystal at rev-vdW-DF2's lattice (a = 2.711, c = 4.276 Å), and is 6.4 Å thick, with its lowest 50% of atoms held. In rev-vdW-DF2's tests of this slab with Cl, CO and an adatom, a finer k-mesh than the energies' moved an energy of adsorption by up to 0.01 eV (0.5%), a wider cell (where the site was the same) by 0.01 eV (0.6%), and more held layers by 0.07 eV (3.3%), where the percentages are of those energies' mean size.", "method": "Plane-wave PAW DFT in our DFT code. rev-vdW-DF2 made the structures and vibrations, from starts that learned potentials proposed, and r²SCAN+rVV10, optB88-vdW and RPBE are single points on those structures. optB88-vdW is close kin to rev-vdW-DF2, so their agreement shows little. RPBE has no dispersion, so it binds large fragments too weakly, to the slab and to each other. A star marks what is adsorbed. Energies are electronic, with no zero-point energy unless they say so. PET-MAD ran with D3 dispersion. The slab is Ru100, with its lowest 50 atoms held, in a cell of 1.59 nm² by 22.5 Å, with a dipole correction. Its k-mesh is 2×2 shifted for structures and 3×3 shifted for energies, which are extrapolated from a Gaussian smearing of 0.2 eV. Each energy had a search for lower electronic states. rev-vdW-DF2's also tested for a magnet, and the other methods have spin only where it found one. In a bond or a structure the slab's atoms are marked (s) and the layer's (l), and z is from the slab's highest atom under the layer alone. Atoms count as bonded within 1.22 times the sum of their covalent radii plus 0.1 Å, and hollows of different stacking aren't told apart. Wavenumbers are with the slab held still, so by the reduced mass the stretch of a bond to one of its atoms is too low, by up to about half where that atom is much the lighter. The layer is held still too, so the stretch of a heavy atom's bond to one of its light atoms can be several times too low. The layer's copies are spectators, and whatever the equation names is added to them. Every structure has that same count, which stay whole on the slab but are arranged anew, and its energy is taken against the layer alone, as its own search arranged it, which needn't be the lowest way. What is added can squeeze the spectators into the rest of a small cell, which can cost more than on a wide face at this coverage. Only a metal atom that is added, bare or in a complex, may bond to spectators, and not if one of its ligands is their like. Any other bond to one counts as another species, and so as another step. Whether such a layer would form, or last at a process's temperature, isn't tested here.", "the_layer_alone_in_rev-vdW-DF2": {"copies_by_their_bonds": {"C to 1 Ru (×5)": 2}}, "known_errors": ["Against 9 binding energies of H, O and small molecules on Ru, Rh and Ir, derived from measurements, the mean absolute error was 0.33 eV (29% of the mean size) in rev-vdW-DF2, 0.49 (43%) in r²SCAN+rVV10, 0.33 (29%) in optB88-vdW and 0.29 (25%) in RPBE. In rev-vdW-DF2, all of them were too strong. RPBE's error is mostly that of NH₃ and two alkanes, which it binds too weakly or not at all. In rev-vdW-DF2, 7 differences between them of over 0.2 eV (0.61 on average) were 25% off, and 100% had the right sign. So rev-vdW-DF2 missed our pass mark (0.2 eV and 25%, with differences under 50% off and 85% right in sign). Trends between faces are barely tested. No measured case had a halogen, a precursor or a large ligand, or was on Mo or a compound.", "That check is of clean faces. Among spectators only two values were checked, water's binding among O on Ru and CO's barrier to burning among O on Rh (with 0.44 of a layer, against the measured 0.5), and the mean absolute error was 0.18 eV (20% of the mean size) in rev-vdW-DF2, 0.33 (37%) in r²SCAN+rVV10, 0.18 (21%) in optB88-vdW and 0.27 (30%) in RPBE. These are too few for a pass.", "A lower arrangement may exist. A fragment that is no step's reactant has seldom had such a start.", "Of 161 random states and tops on covered faces, a search twice as long from another seed found one lower by over 0.1 eV for 29 (18%), by 1.12 eV at most, and only a higher one for 25. It found one for 1 of the 2 that had none.", "In 14 random cases with no spin in the narrower cells, VASP's r²SCAN+rVV10 gave the saddles' heights over their two ends within 0.008 eV of this program's on average (1.0% of their mean size), and 0.04 eV at worst."], "search": "The learned potential PET-MAD relaxed 56 starts, and then 32 changes to the lowest. The starts brought the free molecule down onto the layer or into a hole in it, or took its poses from the clean face, so a lower form may lie behind a barrier. Some were set aside, as it broke up (6 starts). Another learned potential relaxed the lowest again. DFT relaxed 4 of the proposed structures.", "reaction": "O2(g) → O2*", "its_energy_eV": {"covered": {"rev-vdW-DF2": -2.37, "r²SCAN+rVV10": -2.32, "optB88-vdW": -2.43, "RPBE": -1.57, "range": "0.86 eV, 40% of their mean size (0.11 eV without RPBE)", "signs": "agree"}}, "in_rev-vdW-DF2": {"bonded": "O to 1 Ru; O to 2 Ru", "bonds_to_the_slab_Å": {"O1–Ru(s)": [1.96], "O2–Ru(s)": [2.12, 2.12]}, "own_bonds_Å": {"O1–O2": 1.49}, "bader_charge_e": -0.94, "bader_charges_e": {"O1": -0.44, "O2": -0.5}, "work_function_eV": {"the_layer_alone": 4.33, "with_it": 4.48}, "wavenumbers_cm-1": "115 231 266 349 450 570", "to_the_nearest_spectators_Å": ["O2–H(l) 2.20", "O1–H(l) 4.71"], "structure_Å": "O1 0.00 0.00 1.81; O2 0.01 -1.47 1.57; Ru(s) 0.00 0.69 -0.03; Ru(s) -1.33 -1.71 -0.05; Ru(s) 1.35 -1.71 -0.05; H(l) 0.04 -3.46 2.51; H(l) 4.62 -0.68 2.43"}, "notes": ["So that value says nothing of the layer's effect, and isn't given."], "doubts": ["Some of these results are doubtful; see the notes after them."], "notes_on_the_results": {"doubts": ["In rev-vdW-DF2 3 of 4 starts of O2* didn't stay as they were. The lowest of those became 2 O*, 3.26 eV below the given state, which may be short-lived.", "On PET-MAD 6 of 56 starts of O2* broke up, so it may split where it reaches the slab, as most of those starts put it in a ready hole in the layer. Its state is only the lowest that stayed whole."]}, "run_times": ["a search for a fragment's layers with the learned potential PET-MAD (180 atoms): 3,117 s on 16 vCPUs (AMD EPYC).", "anneals by molecular dynamics, and relaxations with a learned potential, and not DFT (120 atoms): 111 s on one shared H100.", "relaxations with a learned potential, and not DFT, 2 runs (120 to 122 atoms): 1 to 2 s each on one shared H100.", "rev-vdW-DF2 relaxation of a slab in our DFT code, 8 runs (120 to 122 atoms): 376 to 1,128 s each on 16 vCPUs (AMD EPYC, Intel Xeon).", "rev-vdW-DF2 single point on a slab in our DFT code, with a search for lower electronic states, 4 runs (120 to 122 atoms): 217 to 892 s each on 16 vCPUs (AMD EPYC).", "a search for a fragment's poses with the learned potential PET-MAD (102 atoms): 189 s on 16 vCPUs (AMD EPYC).", "a search for a fragment's poses among spectators with the learned potential PET-MAD (122 atoms): 312 s on 16 vCPUs (Intel Xeon).", "r²SCAN+rVV10 single point on a slab in our DFT code, with a search for lower electronic states, 2 runs (120 to 122 atoms): 620 to 756 s each on 16 vCPUs (AMD EPYC, Intel Xeon).", "optB88-vdW single point on a slab in our DFT code, with a search for lower electronic states, 2 runs (120 to 122 atoms): 103 to 198 s each on 16 vCPUs (AMD EPYC, Intel Xeon).", "RPBE single point on a slab in our DFT code, with a search for lower electronic states, 2 runs (120 to 122 atoms): 87 to 132 s each on 16 vCPUs (AMD EPYC).", "rev-vdW-DF2 force constants of an adsorbate by finite differences in our DFT code (122 atoms): 472 s on 16 vCPUs (AMD EPYC)."]}